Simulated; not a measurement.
{"material": "amorphous Ta₀.₈La₀.₂O₂.₃ on InAs", "family": "amorphous insulators on silicon, germanium and other cubic channels", "design": {"channel": "InAs", "host": "Ta", "guest": "La", "share": 0.2, "nitrogen": 0}, "what": "one periodic stack of amorphous Ta₀.₈La₀.₂O₂.₃ and InAs(001), with two interfaces", "formula": "In48La9Ta35As40O113", "method": "A stack is periodic, with two abrupt interfaces on InAs(001), and has no native oxide, interlayer, hydrogen or fixed charge. Both of the channel's faces end in In. The insulator has just enough extra anions to take the electrons of the faces' cut bonds. The insulator was melted and quenched between the faces by the learned potential PET-MAD, with every mass set to 25 u, under restraints that keep the channel whole, its back bonds free of anions, the anions apart and the film unpolarised. Then r²SCAN relaxed it for up to about eight steps at one k-point, with the channel's inner planes held, and lined up the two sides by the potentials at their atoms. The insulator's edges are medians over 6 cells of the glass alone, which PET-MAD quenched and r²SCAN relaxed. They are from PBE0 with 1/ε∞ of exact exchange, in one snapshot of PET-MAD's zero-point and 300 K vibrations. The channel's edges are HSE06's at r²SCAN's lattice, with the valence edge raised as spin–orbit coupling raises r²SCAN's. The code is our DFT code, but for the channel's lattice and spin–orbit shift and the glass's ε∞, which are VASP's.", "check_against_measurements": {"summary": "This method failed its check, against internal photoemission from one group on 12 channels and photoemission from seven groups on silicon. Between channels, a change in the insulator's conduction edge over the channel's valence edge was 0.68 eV off (root mean square), where 0.5 was allowed and predicting no change gives 0.70. A change of insulator was 0.69 eV off for electrons, against 0.64, and 0.87 for holes, against 0.92. Without silica, both were about twice as far off as predicting no change. Against internal photoemission, the conduction edges of insulators other than silica lay 0.5 eV too low on silicon, on average, and 0.5 eV too high on germanium. Barriers for holes were 0.7 eV too high on average, and Al₂O₃'s and HfO₂'s on silicon 0.9 to 2.3 eV too high. Nine of the alloy channels weren't compared, SiGe among them. The channel's gap, which the barrier for electrons subtracts, is unchecked, as are the density, the permittivity and the bonds.", "properties": {}}, "caveats": ["The potential feels no long-range field, and it sets where the ions near the interface end up, and so the interface's dipole. Melting eight pairs again in r²SCAN moved their mean barriers by up to 0.7 eV, and the standard errors leave that out.", "A stack has a gap if r²SCAN gives it over 0.3 eV at its one k-point. The others are averaged in, and the mean is unsound if they are the majority.", "By our own rule, a cell is partly crystallised if its cations' strongest Bragg peak is over half a perfect crystal's. Glassy ones have 0.15 to 0.4 of it, and some lie between.", "The hybrid's gaps of these glasses can miss those of real films by about 2 eV either way. Silica's is 9.9 eV against a measured 8.9 (Afanas'ev and Stesmans, 2000)."], "this_stack": {"electron_barrier_ev": 3.067, "hole_barrier_ev": 2.388, "r2scan_gap_at_one_k_point_ev": 1.261}, "mean_of_all_stacks": {"electron_barrier_ev": 2.862, "hole_barrier_ev": 2.591, "percent_with_a_gap": 100.0}, "partly_crystallised": false, "strongest_bragg_peak_of_the_cations": 0.154, "mean_atom_of_the_channel_faces": {"bonds_to_insulator_anions": 2.688, "bonds_to_insulator_cations": 0.062, "bonds_along_the_face": 0.0, "share_with_under_four_bonds": 0.0}, "largest_force_left_ev_angstrom": 0.059, "quench_ps": 14.1, "structure_from_learned_potential": {"lattice_angstrom": [[12.219, 0.0, 0.0], [0.0, 12.219, 0.0], [0.0, 0.0, 33.048]], "sites_fractional": [["In", 0.9984, 0.0296, 0.4549], ["In", 0.2273, 0.2426, 0.4711], ["In", 0.0166, 0.5, 0.4556], ["In", 0.2647, 0.7674, 0.4586], ["In", 0.5091, 0.0133, 0.4737], ["In", 0.7823, 0.2913, 0.4648], ["In", 0.4633, 0.4954, 0.4621], ["In", 0.7682, 0.7678, 0.4601], ["As", 0.1407, 0.3716, 0.4135], ["As", 0.3755, 0.1298, 0.4258], ["As", 0.1296, 0.8905, 0.417], ["As", 0.3743, 0.6344, 0.4113], ["As", 0.62, 0.3834, 0.4211], ["As", 0.8648, 0.1448, 0.412], ["As", 0.6323, 0.8953, 0.4187], ["As", 0.8786, 0.6268, 0.4166], ["In", 0.0054, 0.256, 0.3684], ["In", 0.2601, 0.0089, 0.3706], ["In", 0.0045, 0.7545, 0.3709], ["In", 0.2535, 0.5033, 0.3673], ["In", 0.5006, 0.2511, 0.3731], ["In", 0.7522, 0.005, 0.3683], ["In", 0.5124, 0.7627, 0.3708], ["In", 0.7473, 0.5023, 0.3707], ["As", 0.125, 0.125, 0.3235], ["As", 0.375, 0.375, 0.3235], ["As", 0.125, 0.625, 0.3235], ["As", 0.375, 0.875, 0.3235], ["As", 0.625, 0.125, 0.3235], ["As", 0.875, 0.375, 0.3235], ["As", 0.625, 0.625, 0.3235], ["As", 0.875, 0.875, 0.3235], ["In", 0.0, 0.0, 0.2773], ["In", 0.25, 0.25, 0.2773], ["In", 0.0, 0.5, 0.2773], ["In", 0.25, 0.75, 0.2773], ["In", 0.5, 0.0, 0.2773], ["In", 0.75, 0.25, 0.2773], ["In", 0.5, 0.5, 0.2773], ["In", 0.75, 0.75, 0.2773], ["As", 0.125, 0.375, 0.2311], ["As", 0.375, 0.125, 0.2311], ["As", 0.125, 0.875, 0.2311], ["As", 0.375, 0.625, 0.2311], ["As", 0.625, 0.375, 0.2311], ["As", 0.875, 0.125, 0.2311], ["As", 0.625, 0.875, 0.2311], ["As", 0.875, 0.625, 0.2311], ["In", 0.0, 0.25, 0.1849], ["In", 0.25, 0.0, 0.1849], ["In", 0.0, 0.75, 0.1849], ["In", 0.25, 0.5, 0.1849], ["In", 0.5, 0.25, 0.1849], ["In", 0.75, 0.0, 0.1849], ["In", 0.5, 0.75, 0.1849], ["In", 0.75, 0.5, 0.1849], ["As", 0.125, 0.125, 0.1386], ["As", 0.375, 0.375, 0.1386], ["As", 0.125, 0.625, 0.1386], ["As", 0.375, 0.875, 0.1386], ["As", 0.625, 0.125, 0.1386], ["As", 0.875, 0.375, 0.1386], ["As", 0.625, 0.625, 0.1386], ["As", 0.875, 0.875, 0.1386], ["In", 0.9956, 0.9994, 0.0886], ["In", 0.2537, 0.2462, 0.0933], ["In", 0.0057, 0.4926, 0.0958], ["In", 0.2465, 0.7565, 0.0909], ["In", 0.4958, 0.0033, 0.093], ["In", 0.7593, 0.2422, 0.092], ["In", 0.492, 0.5046, 0.0958], ["In", 0.7482, 0.758, 0.0943], ["As", 0.1367, 0.381, 0.0502], ["As", 0.373, 0.1243, 0.0445], ["As", 0.1234, 0.8765, 0.0372], ["As", 0.3668, 0.6198, 0.0485], ["As", 0.6085, 0.3645, 0.0533], ["As", 0.8675, 0.118, 0.0388], ["As", 0.6215, 0.8801, 0.047], ["As", 0.8784, 0.6241, 0.056], ["In", 0.0285, 0.2398, 0.0075], ["In", 0.2409, 0.026, 0.992], ["In", 0.007, 0.7152, 0.0018], ["In", 0.2423, 0.5059, 0.9952], ["In", 0.4724, 0.2768, 0.999], ["In", 0.6819, 0.0198, 0.9916], ["In", 0.509, 0.7314, 0.0072], ["In", 0.7173, 0.5198, 0.0223], ["O", 0.852, 0.8428, 0.7812], ["O", 0.7257, 0.2171, 0.5835], ["O", 0.9694, 0.6821, 0.5449], ["O", 0.9299, 0.6295, 0.6242], ["La", 0.8799, 0.5868, 0.8475], ["Ta", 0.5843, 0.6904, 0.8564], ["O", 0.8583, 0.198, 0.898], ["O", 0.4641, 0.0329, 0.5375], ["La", 0.7257, 0.3083, 0.9398], ["O", 0.4769, 0.6223, 0.6245], ["O", 0.5313, 0.888, 0.6405], ["O", 0.9394, 0.3509, 0.9691], ["O", 0.6364, 0.403, 0.6058], ["O", 0.3577, 0.574, 0.9533], ["O", 0.0237, 0.9762, 0.8112], ["Ta", 0.0002, 0.2685, 0.5271], ["O", 0.6207, 0.6243, 0.7464], ["O", 0.4139, 0.2644, 0.7647], ["Ta", 0.4217, 0.8867, 0.918], ["O", 0.4762, 0.2451, 0.5792], ["O", 0.0908, 0.209, 0.7548], ["O", 0.1938, 0.5467, 0.5515], ["O", 0.1511, 0.3965, 0.9375], ["Ta", 0.7791, 0.6451, 0.9455], ["O", 0.774, 0.0522, 0.7686], ["Ta", 0.2916, 0.7249, 0.8317], ["O", 0.8624, 0.9968, 0.5478], ["Ta", 0.5072, 0.7342, 0.508], ["O", 0.6685, 0.4001, 0.7684], ["O", 0.6702, 0.5624, 0.8301], ["Ta", 0.9157, 0.857, 0.5349], ["O", 0.4571, 0.0672, 0.6143], ["O", 0.338, 0.3676, 0.9763], ["O", 0.5482, 0.3922, 0.9525], ["O", 0.0027, 0.2117, 0.8348], ["O", 0.5326, 0.3634, 0.8359], ["O", 0.7819, 0.7244, 0.7037], ["O", 0.6674, 0.7847, 0.8172], ["O", 0.6251, 0.6855, 0.4797], ["O", 0.5187, 0.5629, 0.89], ["O", 0.0076, 0.8099, 0.6647], ["O", 0.655, 0.0894, 0.5001], ["Ta", 0.7541, 0.718, 0.7568], ["O", 0.565, 0.3148, 0.7084], ["Ta", 0.164, 0.3767, 0.6497], ["O", 0.6004, 0.5178, 0.674], ["O", 0.1126, 0.635, 0.4809], ["O", 0.6049, 0.1702, 0.9744], ["O", 0.7884, 0.7631, 0.5321], ["O", 0.4167, 0.8052, 0.9647], ["O", 0.7489, 0.2574, 0.8212], ["O", 0.9736, 0.402, 0.8862], ["Ta", 0.401, 0.3006, 0.7105], ["O", 0.9042, 0.8859, 0.4785], ["O", 0.2952, 0.7079, 0.7735], ["La", 0.5769, 0.2077, 0.6375], ["O", 0.1691, 0.1826, 0.972], ["O", 0.4283, 0.8422, 0.4792], ["O", 0.1677, 0.8191, 0.8282], ["Ta", 0.5165, 0.1163, 0.919], ["O", 0.9571, 0.0447, 0.6281], ["O", 0.6515, 0.6536, 0.9838], ["O", 0.4532, 0.687, 0.8277], ["O", 0.9293, 0.372, 0.4836], ["O", 0.0816, 0.5707, 0.9767], ["O", 0.1732, 0.6914, 0.6877], ["Ta", 0.9038, 0.9127, 0.6464], ["Ta", 0.5823, 0.4796, 0.7276], ["O", 0.7522, 0.9181, 0.6603], ["O", 0.8549, 0.1884, 0.5144], ["Ta", 0.1038, 0.1145, 0.6208], ["O", 0.7275, 0.6776, 0.8944], ["O", 0.8875, 0.4192, 0.8124], ["O", 0.4109, 0.1633, 0.6874], ["Ta", 0.6717, 0.4071, 0.8274], ["Ta", 0.8223, 0.6696, 0.584], ["O", 0.4415, 0.0255, 0.8831], ["O", 0.3285, 0.8231, 0.8772], ["O", 0.0872, 0.8117, 0.7524], ["Ta", 0.0063, 0.4582, 0.9382], ["O", 0.696, 0.358, 0.516], ["O", 0.3007, 0.2477, 0.5316], ["Ta", 0.2775, 0.4147, 0.5433], ["Ta", 0.2514, 0.273, 0.9294], ["O", 0.852, 0.6242, 0.7781], ["O", 0.3279, 0.4181, 0.4891], ["O", 0.6215, 0.1957, 0.8939], ["O", 0.5467, 0.9798, 0.9469], ["O", 0.1256, 0.36, 0.5222], ["O", 0.7783, 0.5327, 0.5642], ["O", 0.4353, 0.4708, 0.7403], ["La", 0.1815, 0.989, 0.8682], ["O", 0.8641, 0.7535, 0.969], ["O", 0.7953, 0.0102, 0.9449], ["O", 0.2536, 0.5895, 0.8473], ["Ta", 0.3745, 0.1426, 0.5657], ["Ta", 0.7452, 0.1004, 0.5442], ["O", 0.4321, 0.6064, 0.5118], ["O", 0.6643, 0.1061, 0.7012], ["O", 0.2145, 0.3523, 0.8112], ["Ta", 0.7502, 0.9867, 0.7141], ["O", 0.7906, 0.9762, 0.8541], ["O", 0.9206, 0.5864, 0.9222], ["O", 0.6682, 0.8803, 0.7444], ["Ta", 0.0715, 0.6744, 0.6436], ["O", 0.434, 0.3795, 0.6533], ["O", 0.0735, 0.8573, 0.5363], ["Ta", 0.8658, 0.0441, 0.8979], ["O", 0.5423, 0.8008, 0.8921], ["Ta", 0.7118, 0.9406, 0.8053], ["O", 0.2872, 0.9688, 0.9362], ["Ta", 0.4386, 0.4734, 0.9249], ["O", 0.1468, 0.9589, 0.6065], ["Ta", 0.4994, 0.4772, 0.6177], ["O", 0.2316, 0.3695, 0.6009], ["O", 0.2518, 0.7703, 0.5248], ["O", 0.0709, 0.1644, 0.4864], ["O", 0.1535, 0.0763, 0.674], ["O", 0.0502, 0.177, 0.57], ["Ta", 0.1393, 0.2218, 0.8063], ["O", 0.2593, 0.1396, 0.6072], ["O", 0.067, 0.2622, 0.646], ["La", 0.5883, 0.725, 0.6702], ["O", 0.3461, 0.3807, 0.8941], ["La", 0.365, 0.4444, 0.8141], ["O", 0.0995, 0.5145, 0.6519], ["O", 0.2473, 0.9321, 0.7243], ["O", 0.7736, 0.4927, 0.9631], ["O", 0.2517, 0.3503, 0.6956], ["La", 0.3308, 0.9873, 0.6614], ["O", 0.2018, 0.1953, 0.8865], ["O", 0.3934, 0.1937, 0.9403], ["O", 0.8895, 0.8328, 0.5964], ["Ta", 0.7544, 0.3771, 0.5655], ["O", 0.3549, 0.8909, 0.5902], ["O", 0.3814, 0.7864, 0.696], ["O", 0.0077, 0.0023, 0.9022], ["O", 0.9777, 0.7371, 0.8438], ["La", 0.0827, 0.0245, 0.7368], ["O", 0.7583, 0.3998, 0.8778], ["O", 0.5915, 0.0254, 0.8087], ["Ta", 0.8849, 0.3052, 0.8479], ["Ta", 0.0071, 0.8304, 0.8005], ["O", 0.409, 0.4558, 0.5708], ["O", 0.2165, 0.0933, 0.8106], ["Ta", 0.2536, 0.7777, 0.7249], ["O", 0.6578, 0.0087, 0.5814], ["O", 0.1439, 0.7196, 0.598], ["Ta", 0.2221, 0.9054, 0.5607], ["O", 0.9063, 0.9843, 0.7045], ["O", 0.9063, 0.3479, 0.5667], ["O", 0.7073, 0.7022, 0.6152], ["Ta", 0.1224, 0.6755, 0.5355], ["La", 0.6119, 0.1912, 0.7686], ["O", 0.2518, 0.0278, 0.5334], ["Ta", 0.5218, 0.9335, 0.5879], ["O", 0.5488, 0.8021, 0.5565]]}, "structure_after_r2scan": {"lattice_angstrom": [[12.219, 0.0, 0.0], [0.0, 12.219, 0.0], [0.0, 0.0, 33.048]], "sites_fractional": [["In", 0.9958, 0.0224, 0.4554], ["In", 0.2292, 0.2382, 0.4706], ["In", 0.0192, 0.4929, 0.4557], ["In", 0.2604, 0.7551, 0.4566], ["In", 0.5099, 0.0037, 0.4723], ["In", 0.7845, 0.2832, 0.4634], ["In", 0.4618, 0.4831, 0.4602], ["In", 0.7675, 0.7587, 0.46], ["As", 0.1413, 0.3659, 0.4125], ["As", 0.3769, 0.1254, 0.425], ["As", 0.1286, 0.8859, 0.4169], ["As", 0.375, 0.6266, 0.4098], ["As", 0.6212, 0.3777, 0.4203], ["As", 0.8659, 0.1384, 0.4111], ["As", 0.6334, 0.8886, 0.4181], ["As", 0.8803, 0.6207, 0.4164], ["In", 0.0039, 0.2539, 0.3685], ["In", 0.2589, 0.0067, 0.3713], ["In", 0.0029, 0.7526, 0.3713], ["In", 0.2501, 0.4998, 0.3671], ["In", 0.4991, 0.2483, 0.373], ["In", 0.7504, 0.0026, 0.3683], ["In", 0.5108, 0.7597, 0.3711], ["In", 0.746, 0.5003, 0.3709], ["As", 0.125, 0.125, 0.3235], ["As", 0.375, 0.375, 0.3235], ["As", 0.125, 0.625, 0.3235], ["As", 0.375, 0.875, 0.3235], ["As", 0.625, 0.125, 0.3235], ["As", 0.875, 0.375, 0.3235], ["As", 0.625, 0.625, 0.3235], ["As", 0.875, 0.875, 0.3235], ["In", 0.0, 0.0, 0.2773], ["In", 0.25, 0.25, 0.2773], ["In", 0.0, 0.5, 0.2773], ["In", 0.25, 0.75, 0.2773], ["In", 0.5, 0.0, 0.2773], ["In", 0.75, 0.25, 0.2773], ["In", 0.5, 0.5, 0.2773], ["In", 0.75, 0.75, 0.2773], ["As", 0.125, 0.375, 0.2311], ["As", 0.375, 0.125, 0.2311], ["As", 0.125, 0.875, 0.2311], ["As", 0.375, 0.625, 0.2311], ["As", 0.625, 0.375, 0.2311], ["As", 0.875, 0.125, 0.2311], ["As", 0.625, 0.875, 0.2311], ["As", 0.875, 0.625, 0.2311], ["In", 0.0, 0.25, 0.1849], ["In", 0.25, 0.0, 0.1849], ["In", 0.0, 0.75, 0.1849], ["In", 0.25, 0.5, 0.1849], ["In", 0.5, 0.25, 0.1849], ["In", 0.75, 0.0, 0.1849], ["In", 0.5, 0.75, 0.1849], ["In", 0.75, 0.5, 0.1849], ["As", 0.125, 0.125, 0.1386], ["As", 0.375, 0.375, 0.1386], ["As", 0.125, 0.625, 0.1386], ["As", 0.375, 0.875, 0.1386], ["As", 0.625, 0.125, 0.1386], ["As", 0.875, 0.375, 0.1386], ["As", 0.625, 0.625, 0.1386], ["As", 0.875, 0.875, 0.1386], ["In", 0.9979, 0.9962, 0.0877], ["In", 0.2545, 0.2449, 0.0923], ["In", 0.0081, 0.4898, 0.0948], ["In", 0.2481, 0.7538, 0.0899], ["In", 0.4971, 0.0014, 0.0922], ["In", 0.7617, 0.2397, 0.0914], ["In", 0.4936, 0.5024, 0.0952], ["In", 0.753, 0.7528, 0.0936], ["As", 0.1375, 0.3769, 0.0474], ["As", 0.3719, 0.1195, 0.0428], ["As", 0.1231, 0.8698, 0.0351], ["As", 0.3657, 0.6135, 0.0469], ["As", 0.6065, 0.3579, 0.0529], ["As", 0.8678, 0.1131, 0.0373], ["As", 0.6228, 0.8743, 0.0469], ["As", 0.8786, 0.617, 0.0534], ["In", 0.0307, 0.2323, 0.0049], ["In", 0.2432, 0.0168, 0.989], ["In", 0.0062, 0.7071, 0.9979], ["In", 0.2444, 0.4994, 0.9915], ["In", 0.4737, 0.2693, 0.9968], ["In", 0.682, 0.0095, 0.9902], ["In", 0.5107, 0.7255, 0.0069], ["In", 0.7164, 0.5106, 0.0207], ["O", 0.8521, 0.8332, 0.7784], ["O", 0.7279, 0.2046, 0.58], ["O", 0.9724, 0.6691, 0.5422], ["O", 0.9289, 0.6174, 0.6214], ["La", 0.8814, 0.5772, 0.8475], ["Ta", 0.5862, 0.6747, 0.8536], ["O", 0.8622, 0.1857, 0.8937], ["O", 0.469, 0.0227, 0.5355], ["La", 0.7267, 0.2974, 0.9369], ["O", 0.4747, 0.6112, 0.6242], ["O", 0.5321, 0.873, 0.6381], ["O", 0.9417, 0.3393, 0.9648], ["O", 0.6385, 0.3913, 0.6033], ["O", 0.3576, 0.5656, 0.949], ["O", 0.024, 0.9594, 0.8082], ["Ta", 0.0024, 0.2593, 0.5259], ["O", 0.6271, 0.6097, 0.7433], ["O", 0.4168, 0.2391, 0.7614], ["Ta", 0.4262, 0.8728, 0.916], ["O", 0.4753, 0.236, 0.5784], ["O", 0.1145, 0.1891, 0.7561], ["O", 0.1989, 0.5343, 0.5479], ["O", 0.1542, 0.3869, 0.9339], ["Ta", 0.7777, 0.6343, 0.9443], ["O", 0.7735, 0.0379, 0.7668], ["Ta", 0.2944, 0.7104, 0.8297], ["O", 0.8719, 0.9873, 0.5446], ["Ta", 0.5012, 0.7244, 0.5047], ["O", 0.6891, 0.3891, 0.7615], ["O", 0.6747, 0.55, 0.8263], ["Ta", 0.9201, 0.8443, 0.5332], ["O", 0.4653, 0.0557, 0.6119], ["O", 0.3404, 0.3603, 0.9718], ["O", 0.5501, 0.3822, 0.9503], ["O", 0.0104, 0.2079, 0.8297], ["O", 0.5498, 0.3413, 0.8238], ["O", 0.7901, 0.7086, 0.7018], ["O", 0.6696, 0.7692, 0.815], ["O", 0.6207, 0.6791, 0.4765], ["O", 0.5162, 0.5436, 0.8842], ["O", 0.0092, 0.7956, 0.6618], ["O", 0.6615, 0.0762, 0.4974], ["Ta", 0.7604, 0.7035, 0.7545], ["O", 0.5681, 0.3, 0.7058], ["Ta", 0.1663, 0.3629, 0.6483], ["O", 0.6047, 0.504, 0.671], ["O", 0.119, 0.6287, 0.4785], ["O", 0.6033, 0.1591, 0.9722], ["O", 0.7913, 0.7506, 0.5289], ["O", 0.4182, 0.7923, 0.9628], ["O", 0.7589, 0.2382, 0.8178], ["O", 0.9777, 0.3958, 0.8819], ["Ta", 0.4036, 0.2871, 0.7089], ["O", 0.9036, 0.8756, 0.4765], ["O", 0.2966, 0.6925, 0.7715], ["La", 0.5806, 0.1985, 0.6363], ["O", 0.1693, 0.1731, 0.9677], ["O", 0.4256, 0.8328, 0.4747], ["O", 0.1673, 0.8005, 0.826], ["Ta", 0.5179, 0.1039, 0.9182], ["O", 0.9552, 0.0333, 0.6254], ["O", 0.6508, 0.645, 0.9822], ["O", 0.4562, 0.6743, 0.8241], ["O", 0.9303, 0.3646, 0.4815], ["O", 0.0833, 0.5623, 0.9726], ["O", 0.1778, 0.6772, 0.6848], ["Ta", 0.9057, 0.8997, 0.6448], ["Ta", 0.5902, 0.4633, 0.7248], ["O", 0.755, 0.9, 0.659], ["O", 0.8594, 0.1775, 0.5112], ["Ta", 0.1033, 0.0989, 0.6186], ["O", 0.7255, 0.6613, 0.8926], ["O", 0.8713, 0.4105, 0.8111], ["O", 0.413, 0.1528, 0.6827], ["Ta", 0.6895, 0.3957, 0.8209], ["Ta", 0.8218, 0.6584, 0.5817], ["O", 0.4462, 0.0109, 0.8818], ["O", 0.3309, 0.8099, 0.8747], ["O", 0.0898, 0.7969, 0.7504], ["Ta", 0.0092, 0.448, 0.9351], ["O", 0.6962, 0.3478, 0.5137], ["O", 0.3025, 0.2357, 0.531], ["Ta", 0.2828, 0.4024, 0.5427], ["Ta", 0.2522, 0.2615, 0.926], ["O", 0.8666, 0.6191, 0.7767], ["O", 0.3301, 0.4009, 0.4869], ["O", 0.6209, 0.1817, 0.8916], ["O", 0.5488, 0.9654, 0.9457], ["O", 0.1279, 0.35, 0.519], ["O", 0.7801, 0.5216, 0.5608], ["O", 0.4439, 0.4522, 0.7394], ["La", 0.182, 0.9649, 0.8677], ["O", 0.8636, 0.7459, 0.9651], ["O", 0.7942, 0.0044, 0.9432], ["O", 0.2593, 0.5749, 0.8459], ["Ta", 0.3773, 0.1303, 0.5646], ["Ta", 0.7508, 0.0873, 0.5417], ["O", 0.4295, 0.5942, 0.5084], ["O", 0.6643, 0.0895, 0.6982], ["O", 0.2328, 0.3344, 0.8092], ["Ta", 0.7521, 0.9731, 0.7125], ["O", 0.7885, 0.9625, 0.8524], ["O", 0.9186, 0.5741, 0.921], ["O", 0.6709, 0.8629, 0.7415], ["Ta", 0.071, 0.6575, 0.6423], ["O", 0.4359, 0.369, 0.6514], ["O", 0.0778, 0.8418, 0.5319], ["Ta", 0.8651, 0.0308, 0.8958], ["O", 0.5427, 0.7846, 0.8896], ["Ta", 0.7125, 0.9255, 0.8034], ["O", 0.2881, 0.9546, 0.9336], ["Ta", 0.4387, 0.4612, 0.9229], ["O", 0.1386, 0.9464, 0.6001], ["Ta", 0.5024, 0.4672, 0.6168], ["O", 0.234, 0.358, 0.5991], ["O", 0.2574, 0.759, 0.5233], ["O", 0.0727, 0.1574, 0.4837], ["O", 0.1531, 0.0564, 0.6708], ["O", 0.0544, 0.1676, 0.5677], ["Ta", 0.1578, 0.2034, 0.8085], ["O", 0.2619, 0.1205, 0.6053], ["O", 0.0718, 0.2466, 0.6443], ["La", 0.5883, 0.712, 0.6696], ["O", 0.3518, 0.3668, 0.8907], ["La", 0.3783, 0.4335, 0.8148], ["O", 0.0962, 0.4981, 0.6508], ["O", 0.2505, 0.9166, 0.7208], ["O", 0.7709, 0.481, 0.9618], ["O", 0.2555, 0.3374, 0.694], ["La", 0.3377, 0.9773, 0.6599], ["O", 0.2006, 0.1918, 0.8812], ["O", 0.3911, 0.1801, 0.9379], ["O", 0.8886, 0.8217, 0.5935], ["Ta", 0.7548, 0.3662, 0.5632], ["O", 0.3557, 0.8865, 0.588], ["O", 0.3872, 0.7684, 0.6951], ["O", 0.0061, 0.9875, 0.9002], ["O", 0.9752, 0.7303, 0.8441], ["La", 0.0884, 0.0107, 0.736], ["O", 0.7571, 0.3836, 0.8751], ["O", 0.5897, 0.0076, 0.8051], ["Ta", 0.8899, 0.2907, 0.8459], ["Ta", 0.007, 0.8139, 0.7982], ["O", 0.4139, 0.4455, 0.5686], ["O", 0.2271, 0.0691, 0.8126], ["Ta", 0.257, 0.7622, 0.7227], ["O", 0.6655, 0.9909, 0.5779], ["O", 0.143, 0.7008, 0.5964], ["Ta", 0.2261, 0.8968, 0.557], ["O", 0.9087, 0.9734, 0.7017], ["O", 0.9074, 0.3372, 0.5647], ["O", 0.7048, 0.6883, 0.6123], ["Ta", 0.1262, 0.6648, 0.5344], ["La", 0.6111, 0.1771, 0.7691], ["O", 0.2566, 0.017, 0.5286], ["Ta", 0.5272, 0.922, 0.5858], ["O", 0.5449, 0.7933, 0.5526]]}, "definitions": "The barrier for holes is the channel's valence edge less the insulator's, and that for electrons is the insulator's conduction edge less the channel's. By our own rule, the glass's valence edge passes over one filled level for every 20 anions, which in oxides usually puts it 0.2 to 0.7 eV under the highest, and with nitrogen can put it further. Its conduction edge passes over up to as many empty levels that are spread over fewer than ten atoms.", "run_times": ["r²SCAN and HSE06 on the channel's crystal in our DFT code (8 atoms): 52 s on 16 vCPUs (AMD EPYC).", "melt, quench and vibrations of the glass with PET-MAD, 6 runs (99 atoms): 1,501 to 2,446 s each on 4 vCPUs (AMD EPYC).", "r²SCAN relaxation of the glass in our DFT code, 6 runs (99 atoms): 170 to 598 s each on 16 vCPUs (AMD EPYC, Intel Xeon).", "levels of the glass in our DFT code, once with HSE06 and twice with dielectric-dependent PBE0, 6 runs (99 atoms): 294 to 474 s each on 16 vCPUs (AMD EPYC, Intel Xeon).", "melt and quench of the insulator on the channel with PET-MAD, 10 runs (245 atoms): 553 to 1,244 s each on 16 vCPUs (AMD EPYC, Intel Xeon).", "r²SCAN relaxation of the stack in our DFT code, 10 runs (245 atoms): 449 to 1,393 s each on 16 vCPUs (AMD EPYC, Intel Xeon)."]}